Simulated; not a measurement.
{"formula": "La2Pt3AuSn4", "space_group": "P-4m2", "property": "Mössbauer parameters", "of": {"nucleus": "197Au"}, "method": {"name": "r²SCAN", "program": "dft", "known_error": "Those of linear gold(I) were 11 to 38% too small, and those of square-planar gold(III) up to 1.9 mm/s off, most of all where the measured one is near zero."}, "notes": ["Spin–orbit coupling is left out, which can move the gradients at and beside Pt, Au and Sn. In our tests it moved some heavy elements' by next to nothing, and Bi's in Bi₂Se₃ by over half.", "The line was fitted to shifts from −1.47 to +2.45 mm/s, so one outside that range may be further off."], "values": {"sites": {"Au": {"isomer_shift_mm_per_s": null, "quadrupole_splitting_mm_per_s": -1.0, "Vzz_1e21_V_per_m2": -9.44, "asymmetry": 0, "Vzz_axis": "along c"}}}, "structure": {"cell": {"a": 4.64, "c": 10.711}, "sites": [["La", "2g", 0, 0.5, 0.2437], ["Pt", "1a", 0, 0, 0], ["Pt", "2g", 0, 0.5, 0.6244], ["Au", "1b", 0.5, 0.5, 0], ["Sn", "1c", 0.5, 0.5, 0.5], ["Sn", "1d", 0, 0, 0.5], ["Sn", "2g", 0, 0.5, 0.868]], "relaxed_in": "r²SCAN", "starting_structure": "a calculated one from the Alexandria database"}, "ground_state": {"method": "r²SCAN", "program": "dft", "energy_above_hull_meV_per_atom": 12, "magnetic_order": "none"}, "notes_on_the_results": {"notes": ["The parameters are for atoms at rest. Velocities are for the γ ray of 77.3 keV. The splitting has the sign of eQVzz, for the ground level's tabulated quadrupole moment Q of +547 mb (Stone, IAEA, INDC(NDS)-0833, 2021).", "At Au the isomer shift comes out as +2.55 mm/s.", "By Löwdin's projections in the DFT code, Au's d orbitals hold 9.62 electrons, and dxy + dx²−y² − (dxz + dyz)/2 − dz² is +0.02, with z along the axis of Vzz. These counts move charge from anions to cations, so they compare only between sites with like neighbours, and to about 0.03 electron. A positive imbalance makes Vzz more positive, but uneven p orbitals, which aren't counted, often outweigh it.", "The isomer shift is against a source in Pt, from the density at the nucleus by a straight line that is fitted to the measured shifts of 12 sites. It misses those by nearly a fifth of their range, so the shift isn't given as a value."]}, "run_times": {"this_property": ["r²SCAN single point with electric field gradients (10 atoms, 1,690 k-points): 90 s on 4 vCPUs (Intel Xeon).", "r²SCAN single point with electric field gradients on a coarser k-mesh as a check (10 atoms, 784 k-points): 35 s on 4 vCPUs (AMD EPYC).", "r²SCAN single point (10 atoms, 384 k-points): 42 s on 4 vCPUs (AMD EPYC).", "Together these used 11 vCPU-minutes."]}}